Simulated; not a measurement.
{"formula": "SrAgScSe3", "space_group": "P2_1/m", "property": "dielectric response", "method": {"name": "r²SCAN perturbation theory, at 0 K", "program": "dft", "known_error": "In our tests against measurements, in r²SCAN, electronic permittivities over 5, in transition metals' compounds, were typically 16% too high (12 crystals), and static ones under 20 in those compounds were 13% off (10, mostly measured at room temperature)."}, "notes": ["In our tests on crystals that have gaps under 1.5 eV and no Pb or Bi, the electronic permittivity was up to 40% off.", "The indices and the reflectance, at normal incidence, hold well below the gap and above the vibrations, and the polarisability is by Clausius and Mossotti's relation. A single permittivity is a mean over directions, and the single index and the reflectance follow from the mean electronic permittivity. The principal indices are listed lowest first, and the birefringence is their spread.", "Tensors have x along a and y in the plane of a and b, and a Born tensor is that of the atom at its site's listed position, with a row for each direction of the field. An element's sites are numbered in the structure's order.", "The listed frequencies are harmonic, at Γ and transverse, with each degenerate set given once. Stability away from Γ wasn't calculated.", "The remaining notes are on the crystal's structure and ground state.", "r²SCAN puts Cu's and Ag's filled d levels too high, so such a compound's gap is typically 0.6 to 1.1 eV too narrow, and can close."], "caution": "Some of these results are doubtful; see the notes after them.", "values": {"static_permittivity": 17.5, "electronic_permittivity": 7.24, "ionic_permittivity": 10.3, "refractive_index": 2.69, "principal_refractive_indices": [2.529, 2.766, 2.772], "birefringence": 0.243, "reflectance_below_the_gap": 0.21, "electronic_polarisability_Å3_per_formula_unit": 23.7, "static_permittivity_tensor": [[14.9, 0, 2.9], [0, 19.5, 0], [2.9, 0, 18.0]], "electronic_permittivity_tensor": [[6.74, 0, 0.57], [0, 7.65, 0], [0.57, 0, 7.35]], "born_charges_e": [{"site": "Ag", "mean": 0.7, "tensor": [[0.8, 0, 0.03], [0, 0.81, 0], [0.24, 0, 0.48]]}, {"site": "Sr", "mean": 2.88, "tensor": [[3.13, 0, -0.51], [0, 2.54, 0], [-0.39, 0, 2.98]]}, {"site": "Sc", "mean": 3.65, "tensor": [[2.49, 0, 1.03], [0, 4.61, 0], [0.64, 0, 3.87]]}, {"site": "Se1", "mean": -2.39, "tensor": [[-2.32, 0, -0.04], [0, -2.9, 0], [-0.17, 0, -1.95]]}, {"site": "Se2", "mean": -2.55, "tensor": [[-2.4, 0, -0.24], [0, -3.04, 0], [-0.17, 0, -2.21]]}, {"site": "Se3", "mean": -2.3, "tensor": [[-1.69, 0, -0.26], [0, -2.03, 0], [-0.14, 0, -3.17]]}], "infrared_active_frequencies_cm-1": [44, 54, 77, 95, 104, 121, 123, 129, 134, 154, 163, 164, 176, 208, 250], "permittivity_that_each_adds": [0.08, 0.06, 0.28, 1.31, 0.29, 0.47, 1.85, 1.12, 0.22, 0.17, 0.27, 2.92, 0.03, 0.91, 0.26], "other_optical_frequencies_cm-1": [53, 61, 70, 88, 90, 107, 109, 120, 129, 130, 135, 151, 160, 165, 171, 184, 211, 245], "highest_polar_longitudinal_frequency_cm-1": 270}, "structure": {"cell": {"a": 8.125, "b": 4.069, "c": 9.232, "beta": 105.75}, "sites": [["Ag", "2e", 0.0919, 0.25, 0.089], ["Sr", "2e", 0.212, 0.25, 0.7521], ["Sc", "2e", 0.6774, 0.25, 0.6604], ["Se", "2e", 0.1021, 0.25, 0.3728], ["Se", "2e", 0.5551, 0.25, 0.3545], ["Se", "2e", 0.7231, 0.25, 0.9675]], "relaxed_in": "r²SCAN", "starting_structure": "a calculated one from the Alexandria database"}, "ground_state": {"method": "r²SCAN", "program": "dft", "energy_above_hull_meV_per_atom": 18, "magnetic_order": "none"}, "notes_on_the_results": {"notes": ["The k-mesh may be coarse for the vibrations. It wasn't refined further, since a small error in their forces would change the static permittivity by under 4%.", "The least direct gap is only 1.02 eV in r²SCAN, whose gaps are usually too narrow, so the electronic permittivity and the figures that grow with it may be too large. In our tests r²SCAN's ε∞ was 7% above measurement in GaAs, but 29% in Cu₂O, whose band edge has d states.", "Of the 10.3 that the ions add to the mean permittivity, 2.92 comes from the vibration at 164 cm⁻¹ (kinetic energy 60% Sc and 37% Se), 1.85 from that at 123 cm⁻¹ (44% Se and 43% Sr) and 1.31 from that at 95 cm⁻¹ (58% Sr and 34% Se). The lowest vibration that adds 0.1 or more is at 77 cm⁻¹ (50% Ag and 39% Se), and adds 0.28. The polar vibrations' mean frequency, weighted by what each adds and taken over inverse squares, is 128 cm⁻¹. That leaves out those under 54 cm⁻¹, which together add only 0.08.", "The lowest optical vibration's kinetic energy is 43% Ag, 33% Se and 21% Sr, and the highest one's 81% Sc and 15% Se.", "The structure's symmetry forbids piezoelectricity."]}, "run_times": {"this_property": ["r²SCAN DFPT Γ-point phonons, permittivity and Born charges with their ground state (12 atoms, 80 k-points, further k-points of its own for the field's response): 2.4 min on 16 vCPUs (Intel Xeon)."]}}